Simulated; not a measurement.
{"formula": "ScIr3", "space_group": "Pm-3m", "property": "phonon spectrum", "method": {"name": "harmonic phonons by finite displacements in r²SCAN", "program": "The DFT code for the forces and phonopy 4.13 for the interpolation, with our own scripts for the force constants and sums", "known_error": "In our tests on crystals that r²SCAN makes metals without moments, the entropy at 298 K was typically 2% from the measured one and at worst 13% too low (13 crystals), the highest optical frequency at Γ, without any longitudinal shift, typically 4% and at worst 14% (14), and the zone's boundary wasn't tested."}, "notes": ["The force constants are from frozen waves at 5 distinct wavevectors, on a superlattice that is at least 11 Å across.", "The electrons are smeared by 0.15 eV, which weakens any anomaly that comes from the Fermi surface.", "The sums over the modes are given whether or not the crystal survives to each temperature, and leave out anharmonicity, thermal expansion and the electrons' part.", "The k-points can move a metal's low modes far: in our tests a denser mesh raised one by half in one metal, and made a large imaginary one real in another.", "An instability that the Fermi surface causes between the calculated wavevectors could be missed, as could a weak one to a uniform strain.", "The Debye temperature is that of a Debye spectrum with the same mean frequency, and can lie far from the usual one, which rests on the sound waves.", "The dispersion's lines are in the reciprocal axes of the conventional cell, and run from Γ up to the wave that doubles the primitive cell. A point with * is interpolated, which is least sure for the lowest branches, and can make a real mode imaginary.", "The values leave out spin–orbit coupling."], "values": {"has_imaginary_modes": false, "highest_frequency_cm-1": 259, "optical_frequencies_at_gamma_cm-1": [123, 123, 123, 126, 126, 126, 259, 259, 259], "frequencies_at_zone_boundary_cm-1": {"R": [77, 77, 97, 97, 97, 119, 119, 119, 199, 258, 258, 258], "X": [92, 92, 94, 94, 131, 131, 135, 135, 146, 253, 253, 256], "M": [99, 99, 109, 110, 110, 128, 129, 129, 163, 249, 258, 258]}, "dispersion_cm-1": {"(ζ, 0, 0)": {"ζ = 0": [0, 0, 0, 123, 123, 123, 126, 126, 126, 259, 259, 259], "ζ = 1/8*": [26, 26, 48, 122, 122, 125, 125, 127, 127, 258, 258, 259], "ζ = 1/4*": [51, 51, 90, 118, 118, 127, 127, 131, 137, 256, 256, 258], "ζ = 3/8*": [74, 74, 108, 108, 122, 129, 129, 134, 145, 254, 254, 257], "ζ = 1/2": [92, 92, 94, 94, 131, 131, 135, 135, 146, 253, 253, 256]}, "(ζ, ζ, 0)": {"ζ = 0": [0, 0, 0, 123, 123, 123, 126, 126, 126, 259, 259, 259], "ζ = 1/8*": [31, 38, 68, 123, 123, 124, 125, 127, 132, 257, 257, 259], "ζ = 1/4*": [61, 76, 112, 118, 119, 125, 126, 126, 146, 254, 255, 259], "ζ = 3/8*": [86, 104, 109, 114, 118, 119, 127, 131, 158, 251, 256, 259], "ζ = 1/2": [99, 99, 109, 110, 110, 128, 129, 129, 163, 249, 258, 258]}, "(ζ, ζ, ζ)": {"ζ = 0": [0, 0, 0, 123, 123, 123, 126, 126, 126, 259, 259, 259], "ζ = 1/8*": [40, 40, 83, 120, 120, 126, 128, 128, 133, 256, 259, 259], "ζ = 1/4": [72, 72, 108, 108, 124, 127, 129, 129, 159, 252, 258, 258], "ζ = 3/8*": [86, 86, 97, 97, 115, 120, 120, 120, 188, 255, 258, 258], "ζ = 1/2": [77, 77, 97, 97, 97, 119, 119, 119, 199, 258, 258, 258]}}, "density_of_states": {"bin_width_cm-1": 20, "percent_of_modes": [0, 1, 2, 4, 12, 21, 28, 4, 3, 1, 0, 0, 25]}, "mean_frequency_cm-1": 150, "mean_frequency_by_element_cm-1": {"Sc": 239, "Ir": 120}, "debye_temperature_of_the_mean_frequency_K": 287, "widest_gap_cm-1": 50, "branch_groups": [{"branches": 9, "range_cm-1": [0, 199], "kinetic_energy_percent": {"Ir": 96}}, {"branches": 3, "range_cm-1": [249, 259], "kinetic_energy_percent": {"Sc": 89, "Ir": 11}}], "zero_point_energy_meV_per_atom": 27.8, "vibrational_free_energy_meV_per_atom": {"50 K": 27, "100 K": 23, "200 K": 2, "298 K": -30, "600 K": -172, "1000 K": -420}, "vibrational_entropy_J_per_K_mol_atoms": {"50 K": 3.8, "100 K": 12.8, "200 K": 26.7, "298 K": 35.9, "600 K": 52.9, "1000 K": 65.6}, "isochoric_heat_capacity_J_per_K_mol_atoms": {"50 K": 8.6, "100 K": 17.2, "200 K": 22.4, "298 K": 23.7, "600 K": 24.6, "1000 K": 24.8}, "isochoric_specific_heat_at_298_K_J_per_g_K": 0.153, "mean_on_site_force_constant_N_per_m": {"Sc": 157, "Ir": 179}, "rms_displacement_along_one_axis_at_298_K_Å": {"Sc": 0.069, "Ir": 0.061}, "rms_displacement_along_one_axis_at_0_K_Å": {"Sc": 0.042, "Ir": 0.028}}, "structure": {"cell": {"a": 3.918}, "sites": [["Sc", "1a", 0, 0, 0], ["Ir", "3c", 0, 0.5, 0.5]], "relaxed_in": "r²SCAN", "starting_structure": "a calculated one from the Materials Project"}, "ground_state": {"method": "r²SCAN", "program": "dft", "energy_above_hull_meV_per_atom": 6, "magnetic_order": "none"}, "notes_on_the_results": {"notes": ["The zone's boundary is listed only where a wave doubles the cell. The softest mode there has 100% of its kinetic energy on Ir. Ir moves furthest."]}, "run_times": {"this_property": ["r²SCAN single point (4 atoms, 3,456 k-points): 9 s on 4 vCPUs (AMD EPYC).", "r²SCAN single point, 8 runs: from 27 s (4 atoms, 3,456 k-points) to 1.7 min (16 atoms, 864 k-points) on 16 vCPUs (AMD EPYC), summing to 6.9 min.", "phonopy, phonon spectrum and thermal properties from given force constants (4 atoms): 2 s on 4 vCPUs (AMD EPYC).", "phonopy, phonon density of states from given force constants (4 atoms): 3 s on 4 vCPUs (AMD EPYC).", "phonopy, phonon dispersion from given force constants (4 atoms): 2 s on 4 vCPUs (AMD EPYC).", "Together these used 1.9 vCPU-hours."]}}